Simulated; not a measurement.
{"formula": "Ag2ZnSiS4", "space_group": "Pmn2_1", "property": "point defect", "of": {"defect": "N on S's site", "site": ["S", "2a", 0, 0.6522, 0.3152]}, "method": {"name": "DD-RSH-CAM supercell at one k-point, with the atoms held where r²SCAN left them after a search in PBEsol, and corrected for its size", "program": "VASP 6.6.1, with our DFT code for the band gap and the permittivities, and pydefect 0.10.1 for the correction", "known_error": "Four deep acceptors' levels were 0.4 to 1.2 eV deeper than measured."}, "notes": ["Only the nearest neighbours are listed, so longer bonds may be left out.", "The remaining notes are on the crystal's structure and ground state.", "r²SCAN puts Cu's and Ag's filled d levels too high, so such a compound's gap is typically 0.6 to 1.1 eV too narrow, and can close."], "values": {"host_band_gap_eV": 3.06, "stable_charges": [0, -1], "transition_levels": [{"charges": "0/-1", "above_valence_band_eV": 0.87, "below_conduction_band_eV": 2.19}]}, "structure": {"cell": {"a": 7.321, "b": 7.045, "c": 6.444}, "sites": [["Ag", "4b", 0.2395, 0.1662, 0], ["Zn", "2a", 0, 0.3614, 0.4809], ["Si", "2a", 0, 0.6637, 0.9849], ["S", "2a", 0, 0.3909, 0.8452], ["S", "2a", 0, 0.6522, 0.3152], ["S", "4b", 0.2387, 0.8196, 0.8904]], "relaxed_in": "r²SCAN", "starting_structure": "a calculated one from the Open Quantum Materials Database"}, "ground_state": {"method": "r²SCAN", "program": "our DFT code", "energy_above_hull_meV_per_atom": 14, "magnetic_order": "none"}, "notes_on_the_results": {"notes": ["Charges from +1 to −1 were calculated, in a supercell of 48 atoms whose images lie 9.5 Å apart. There, at one mean-value k-point, away from Γ, VASP relaxed eleven defect structures with PBEsol, and then, with r²SCAN, the best at each charge that the defect held. A relaxation stops, often at its first step in the second functional, once it is predicted to gain under 4 meV more in the first or 8 meV in the second, and that gain is counted. One that runs out of steps may have up to 50 meV left. The size correction (after Kumagai and Oba) uses a static permittivity of 7.9 to 8.8 by axis. Of three sites it is on the one that is lowest at a charge of −1, by 0.00 and 0.17 eV in PBEsol. Its other charges were started only there, and on another site its levels may differ.", "VASP then ran DD-RSH-CAM on three of the defect's structures and on the perfect cell, with the atoms held. Those are the states that were stable in r²SCAN or might become so, and the hybrid hasn't tested any other charge. The valence-band top is the perfect cell's highest level, moved by r²SCAN's step from its k-point to the true top, and the gap of 3.1 eV is DD-RSH-CAM's by our DFT code. DD-RSH-CAM's share of exact exchange falls from 100% at short range to 17% at long range, which is the inverse of the crystal's electronic permittivity, and is half way between at 0.4 Å.", "As the Fermi level rises through the gap, the defect's charge goes from 0 to −1. (0/−1) lies 0.87 eV above the valence-band top and 2.19 eV below the conduction-band bottom. No positive state was found to be stable in the gap.", "Counting from the valence-band top, the study from r²SCAN's energies, in HSE06's gap of 2.5 eV, has (0/−1) at 0.78 eV. That puts (0/−1) 1.76 eV below HSE06's conduction-band bottom.", "At a charge of −1, it has 1 Si at 1.66 Å, 1 Zn at 1.92 Å and 2 Ag at 2.30 Å, where S had 1 Si at 2.13 Å, 1 Zn at 2.31 Å and 2 Ag at 2.59 Å, and lies 0.3 Å off the site. At a charge of 0, with one unpaired electron and 53% of the atoms' spin on one N, it has 1 Si at 1.71 Å, 1 Zn at 1.99 Å and 2 Ag at 2.19 Å, where S had 1 Si at 2.13 Å, 1 Zn at 2.31 Å and 2 Ag at 2.59 Å, and lies 0.3 Å off the site, and 2 Ag atoms have moved 0.7 to 0.8 Å towards the defect's site.", "The remaining notes are on the crystal's structure and ground state.", "The crystal lies 14 meV per atom above another structure of this formula, one from the Materials Project in space group Pc."]}, "run_times": {"this_property": ["Our DFT code, r²SCAN DFPT permittivity and Born charges with their ground state (16 atoms, 48 k-points, 150-point k-mesh for the density and further k-points of its own for the field's response): 85 s on 16 vCPUs (AMD EPYC).", "Our DFT code, RPA@r²SCAN dielectric matrix at one q-point with its ground state (16 atoms, 2 k-points, 1,386 empty bands, 150 eV screening cutoff): 43 s on 16 vCPUs (AMD EPYC).", "Our DFT code, DD-RSH-CAM single point (16 atoms, 36 k-points): 2.0 min on 16 vCPUs (Intel Xeon).", "Our DFT code, r²SCAN single point (16 atoms, 36 k-points): 12 s on 4 vCPUs (AMD EPYC).", "Our DFT code, HSE06 single point (16 atoms, 36 k-points): 84 s on 16 vCPUs (AMD EPYC).", "Our DFT code, r²SCAN single point with band energies (16 atoms, 54 k-points, bands at 4 k-points): 16 s on 4 vCPUs (AMD EPYC).", "Our DFT code, r²SCAN DFPT Γ-point phonons, permittivity and Born charges with their ground state (16 atoms, 48 k-points, 150-point k-mesh for the density and further k-points of its own for the field's response): 2.2 min on 16 vCPUs (AMD EPYC).", "pydefect, finite-size charge corrections, 16 runs: 2 s each on 4 vCPUs (AMD EPYC), summing to 32 s.", "Its runs, timed or not, include those on the perfect crystal, and the semilocal search for the defect's structures."]}}